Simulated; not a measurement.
{"formula": "Sc3Mg2", "space_group": "P4/mmm", "property": "surface energy and work function", "of": {"face": "(1 0 0)", "terminations": ["5 Sc, with ScMg4 at 1.77 Å beneath it as cut", "ScMg4, with 5 Sc at 1.77 Å beneath it as cut"]}, "method": {"name": "r²SCAN on a slab", "program": "dft", "known_error": "In our r²SCAN tests on four faces of Fe and Ni, work functions were 0.25 to 1.0 eV too low, and Fe's mean surface energy matched measurement; other magnets' are untested."}, "notes": ["The slab was started in the crystal's magnetic order, and no other was tried at the face.", "The surface stress is rough: in our test on one face of a metal, it went from 0.8 to 1.9 N/m with the mesh and the thickness.", "The moments are sizes, for each element's outermost atoms, however deep those lie. Each is within a sphere whose radius is about 0.4 of its atom's shortest bond, so a change in that bond at the face changes the value by that alone.", "The cut breaks 24.0 Sc–Mg (3.11 to 3.13 Å), 15.0 Sc–Sc (3.21 to 3.55 Å) and 6.0 Mg–Mg (3.55 Å) bonds per nm², for the two new faces together.", "The slab's two sides differ, so its energy and stress are their means, and any pair of numbers is in the order of the terminations.", "The slab is bare and stoichiometric. A learned potential (PET-OMat) chose its cut and starting positions, from which r²SCAN relaxed it, with its middle held. A reconstruction may have been missed, and no other thickness was tried.", "The remaining notes are on the crystal's structure and ground state.", "r²SCAN can give a metal moments that are too large, or that the real one lacks, and can choose the wrong order."], "caution": "The crystal's structure or ground state is in some doubt; see the notes after the results.", "structure": {"cell": {"a": 3.55, "c": 18.798}, "sites": [["Sc", "1a", 0, 0, 0], ["Sc", "1d", 0.5, 0.5, 0.5], ["Sc", "2g", 0, 0, 0.1955], ["Sc", "2g", 0, 0, 0.3938], ["Mg", "2h", 0.5, 0.5, 0.0978], ["Mg", "2h", 0.5, 0.5, 0.2944]], "relaxed_in": "r²SCAN", "starting_structure": "a calculated one from the Alexandria database", "slab": {"atoms": 40, "thickness_A": 14.2, "surface_cell": {"a": 3.55, "b": 18.8, "gamma": 90.0}}}, "values": {"mean_surface_energy_J_per_m2": 1.15, "work_function_eV": [3.07, 3.39], "mean_tensile_surface_stress_averaged_over_directions_N_per_m": 1.5, "outer_atoms_move_out_from_slab_middle_A": [{"Sc": -0.13}, {"Sc": -0.19, "Mg": 0.1}], "moment_within_spheres_of_topmost_atoms_μB": [{"Sc": 0.3}, {"Sc": 0.01}], "their_moment_within_spheres_in_the_crystal_μB": [{"Sc": {"least": 0, "greatest": 0.43}}, {"Sc": 0.0}]}, "ground_state": {"method": "r²SCAN", "program": "dft", "energy_above_hull_meV_per_atom": 12, "magnetic_order": "antiferromagnetic"}, "notes_on_the_results": {"notes": ["Another cut of this face gives 1.2 J/m², as the mean of its two sides.", "The remaining notes are on the crystal's structure and ground state.", "Against the structure on which the magnetic orders were first compared, the lowest one's relaxation strains the crystal by up to 2.5% and shifts atoms by up to 0.07 Å."]}, "run_times": {"this_property": ["The learned potential PET-OMat, first guess at the structure, which DFT may not use (10 atoms): 15 s on 4 vCPUs (Intel Xeon).", "The learned potential PET-OMat, screening and relaxations of candidate slabs, 3 runs (at most 96 atoms): from 36 s (1 face) to 2.9 min (15 faces) on 16 vCPUs, summing to 4.4 min.", "r²SCAN relaxation in a fixed cell, 5 runs (spin-polarised, cell with vacuum): from 18 s (10 atoms, 121 k-points, 4 steps) to 18 min (40 atoms, 22 k-points, 5 steps) on 16 vCPUs, summing to 39 min.", "r²SCAN single point, 8 runs (spin-polarised): from 18 s (10 atoms, 256 k-points, cell with vacuum) to 14 min (40 atoms, 48 k-points, cell with vacuum) on 16 vCPUs, summing to 30 min.", "Together these used 19 vCPU-hours.", "These runs were for 5 cuts of its faces together."]}}